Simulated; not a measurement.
{"material": "amorphous GaNbO₄ on 4H-SiC", "family": "amorphous insulators on GaN and silicon carbide", "design": {"channel": "4H-SiC", "host": "Nb", "guest": "Ga", "share": 0.5, "nitrogen": 0}, "what": "one cell of amorphous GaNbO₄", "formula": "Ga18Nb18O72", "method": "Quenched from the melt with the learned potential PET-MAD, which also gave the vibrations, and relaxed with its cell in r²SCAN (our DFT code). The gap with vibrations is from one snapshot, so its difference from the gap at rest is noisy. A gap is at Γ. It passes over one filled level for every 20 anions, and up to as many empty ones that are spread over fewer than ten atoms. The number of empty levels that are passed over is 0 in r²SCAN, 0 in HSE06, and in dielectric-dependent PBE0 0 at rest and 1 in the snapshot. So those four gaps may not all end on the same level. With no empty level passed over in each, and the same filled ones, the gaps would be 3.47, 4.58, 5.63 and 5.12 eV. Our DFT code is version 0.2.0, and VASP is version 6.6.1, in our patched build r10. PET-MAD gives forces in two ways, as the gradient of its energy and by a quicker direct prediction, which needn't agree with it. This cell was quenched with the gradient, and the glasses in the method's own check against measurements with the direct forces. The optical permittivity is from r²SCAN in VASP.", "check_against_measurements": {"summary": "Barriers for holes were compared with 18 photoemission values from three groups, mostly of simple oxides on GaN. A change of insulator within one group's values was 0.63 eV off, against 1.03 eV for predicting no change, but among the metal oxides alone it was hardly better than predicting no change. Barriers for electrons failed the same check (1.6 eV off, no better than no change), and oxynitrides, the interface's own dipole and the other properties are unchecked.", "properties": {"barrier for holes": {"bar": "missed, with an error in a change of 0.63 eV, where 0.5 was allowed and predicting no change gives 1.03", "least_change_taken_as_resolved": "0.65 eV"}}, "failed": {"barrier for electrons": "an error in a change of 1.63 eV, against a bar of 0.50 and 1.60 for predicting no change"}}, "known_limit": "Against 12 measured cases on GaN and SiC, ten of this method's conduction edges were within about 0.8 eV, as often high as low. MgO's was about 3 eV too low, and that of an oxide of Al and Ti 1.5 eV too high. So a change in the barrier for electrons between insulators was no better than predicting none.", "caveats": ["By our own rule, a cell is partly crystallised if its cations' strongest Bragg peak is over half a perfect crystal's. Glassy ones have 0.15 to 0.4 of it, and some lie between.", "The hybrid's gaps of these glasses can miss those of real films by about 2 eV either way. Silica's is 9.9 eV against a measured 8.9 (Afanas'ev and Stesmans, 2000), and MgO's barriers on GaN are 2.3 eV for holes and 0.1 for electrons, against a measured 1.2 and 2.8 (Supardan and colleagues, 2019)."], "quench_ps": 13.8, "partly_crystallised": false, "density_g_cm3": 4.017, "optical_permittivity_zz": 3.574, "gap_ev": {"r2scan": 3.472, "hse06": 4.579, "dielectric_dependent_pbe0": 5.628, "dielectric_dependent_pbe0_with_vibrations": 5.441}, "cations": {"Ga": {"anions_around": 4.111, "median_bond_angstrom": 1.864}, "Nb": {"anions_around": 5.278, "median_bond_angstrom": 1.922}}, "largest_force_left_ev_angstrom": 0.061, "structure_from_learned_potential": {"lattice_angstrom": [[11.916, 0.0, 0.0], [0.0, 11.916, 0.0], [0.0, 0.0, 11.916]], "sites_fractional": [["Nb", 0.8598, 0.9485, 0.5048], ["O", 0.2233, 0.3377, 0.435], ["O", 0.7824, 0.4685, 0.8416], ["Nb", 0.6087, 0.2568, 0.0552], ["Ga", 0.9276, 0.4306, 0.2205], ["Nb", 0.5493, 0.7717, 0.888], ["O", 0.8595, 0.7934, 0.8603], ["Nb", 0.3835, 0.868, 0.6852], ["Ga", 0.5583, 0.246, 0.4155], ["O", 0.8156, 0.8558, 0.3882], ["Ga", 0.02, 0.6771, 0.2769], ["O", 0.1076, 0.6416, 0.5594], ["O", 0.9721, 0.2607, 0.5303], ["Ga", 0.1232, 0.2943, 0.5581], ["Ga", 0.1737, 0.5164, 0.1502], ["Ga", 0.8433, 0.8781, 0.7409], ["Nb", 0.5558, 0.7265, 0.1496], ["O", 0.3142, 0.4219, 0.8621], ["Ga", 0.2615, 0.4672, 0.713], ["O", 0.3388, 0.2367, 0.7491], ["O", 0.4583, 0.6384, 0.8774], ["O", 0.1942, 0.9177, 0.2007], ["O", 0.8604, 0.6354, 0.9902], ["Nb", 0.0686, 0.3261, 0.0224], ["O", 0.4658, 0.7844, 0.5567], ["O", 0.625, 0.341, 0.1825], ["Ga", 0.4301, 0.1586, 0.6565], ["O", 0.2007, 0.239, 0.9696], ["O", 0.2272, 0.5966, 0.7852], ["O", 0.7553, 0.0669, 0.5506], ["O", 0.0497, 0.5235, 0.2512], ["O", 0.8947, 0.4797, 0.5669], ["O", 0.5996, 0.9024, 0.1882], ["O", 0.2459, 0.9345, 0.9954], ["Nb", 0.876, 0.7917, 0.0377], ["O", 0.3849, 0.861, 0.8429], ["O", 0.5938, 0.1258, 0.3374], ["O", 0.6464, 0.7395, 0.4577], ["O", 0.7765, 0.0139, 0.7852], ["Ga", 0.4268, 0.7955, 0.4056], ["O", 0.6087, 0.1075, 0.0966], ["O", 0.485, 0.7235, 0.2864], ["O", 0.5738, 0.1507, 0.7147], ["O", 0.5673, 0.5738, 0.1271], ["Nb", 0.3958, 0.9679, 0.9921], ["O", 0.6809, 0.3293, 0.4922], ["O", 0.4159, 0.9443, 0.3566], ["O", 0.3925, 0.0123, 0.6448], ["O", 0.3998, 0.0047, 0.147], ["Ga", 0.2222, 0.2629, 0.2925], ["O", 0.9761, 0.3028, 0.1428], ["O", 0.5486, 0.8261, 0.7294], ["Ga", 0.1132, 0.0715, 0.47], ["O", 0.1687, 0.1533, 0.583], ["O", 0.6761, 0.6786, 0.7804], ["Nb", 0.7237, 0.1254, 0.6945], ["O", 0.7175, 0.7197, 0.2011], ["O", 0.1209, 0.4173, 0.6551], ["O", 0.2294, 0.7213, 0.9645], ["O", 0.6602, 0.752, 0.9946], ["O", 0.8925, 0.6339, 0.3702], ["O", 0.7226, 0.2655, 0.9524], ["Ga", 0.5229, 0.0204, 0.2555], ["O", 0.472, 0.3015, 0.9886], ["O", 0.9706, 0.3007, 0.9023], ["O", 0.0259, 0.8451, 0.0027], ["O", 0.9483, 0.9097, 0.6295], ["O", 0.5605, 0.9385, 0.938], ["Nb", 0.1688, 0.7688, 0.4934], ["Nb", 0.2736, 0.0135, 0.2959], ["Nb", 0.6228, 0.7258, 0.6144], ["Nb", 0.8507, 0.3501, 0.4999], ["O", 0.0906, 0.4762, 0.0156], ["O", 0.3421, 0.16, 0.2803], ["Ga", 0.3656, 0.3635, 0.4932], ["Nb", 0.3391, 0.2645, 0.9021], ["O", 0.9321, 0.7593, 0.178], ["Ga", 0.0213, 0.5426, 0.6361], ["O", 0.3049, 0.5378, 0.0673], ["Ga", 0.6588, 0.9627, 0.058], ["O", 0.1954, 0.3568, 0.1772], ["O", 0.7538, 0.8235, 0.6211], ["O", 0.2079, 0.9498, 0.437], ["Ga", 0.606, 0.477, 0.4673], ["O", 0.2417, 0.8271, 0.6352], ["O", 0.8037, 0.2576, 0.717], ["Ga", 0.8284, 0.3263, 0.8572], ["O", 0.3675, 0.4552, 0.61], ["O", 0.1532, 0.6876, 0.1706], ["O", 0.6106, 0.5685, 0.5895], ["O", 0.4902, 0.3942, 0.4007], ["O", 0.8747, 0.3712, 0.3536], ["O", 0.4404, 0.2248, 0.5205], ["O", 0.3916, 0.1057, 0.9234], ["Nb", 0.7606, 0.7046, 0.3483], ["O", 0.1451, 0.1276, 0.325], ["O", 0.0615, 0.7832, 0.3835], ["O", 0.9443, 0.6099, 0.7489], ["Nb", 0.161, 0.8156, 0.072], ["Nb", 0.3115, 0.5932, 0.9217], ["Ga", 0.6745, 0.489, 0.2], ["O", 0.6779, 0.5444, 0.3492], ["O", 0.4522, 0.7863, 0.0399], ["O", 0.968, 0.0318, 0.4401], ["O", 0.8127, 0.4877, 0.1462], ["O", 0.8044, 0.9303, 0.0507], ["O", 0.2906, 0.7209, 0.4162], ["Nb", 0.8192, 0.6191, 0.8401]]}, "structure_after_r2scan": {"lattice_angstrom": [[12.068, 0.065, -0.068], [0.065, 11.765, -0.118], [-0.068, -0.118, 11.879]], "sites_fractional": [["Nb", 0.8634, 0.9505, 0.5048], ["O", 0.2248, 0.3403, 0.4362], ["O", 0.7864, 0.4732, 0.8406], ["Nb", 0.6081, 0.2563, 0.0455], ["Ga", 0.9307, 0.426, 0.2253], ["Nb", 0.5503, 0.7673, 0.8863], ["O", 0.8531, 0.8013, 0.8635], ["Nb", 0.3813, 0.8649, 0.685], ["Ga", 0.5593, 0.244, 0.4178], ["O", 0.8115, 0.8551, 0.3919], ["Ga", 0.0162, 0.6766, 0.279], ["O", 0.1107, 0.639, 0.5572], ["O", 0.9785, 0.2603, 0.528], ["Ga", 0.1268, 0.2966, 0.5581], ["Ga", 0.1729, 0.5164, 0.1513], ["Ga", 0.8395, 0.8841, 0.7423], ["Nb", 0.5565, 0.7254, 0.1476], ["O", 0.3095, 0.4237, 0.8637], ["Ga", 0.2613, 0.4706, 0.7145], ["O", 0.3389, 0.2349, 0.7487], ["O", 0.4621, 0.6329, 0.879], ["O", 0.1941, 0.9175, 0.2012], ["O", 0.8631, 0.6394, 0.9909], ["Nb", 0.0677, 0.3231, 0.0223], ["O", 0.4615, 0.7783, 0.5573], ["O", 0.6298, 0.3395, 0.1745], ["Ga", 0.4316, 0.1587, 0.6547], ["O", 0.1989, 0.2388, 0.9662], ["O", 0.2343, 0.6052, 0.7864], ["O", 0.7588, 0.0712, 0.5483], ["O", 0.0503, 0.5218, 0.2549], ["O", 0.8968, 0.4803, 0.5678], ["O", 0.5988, 0.9006, 0.1865], ["O", 0.242, 0.9349, 0.9972], ["Nb", 0.8764, 0.7973, 0.0403], ["O", 0.3819, 0.8546, 0.843], ["O", 0.593, 0.1225, 0.3361], ["O", 0.6413, 0.7412, 0.4574], ["O", 0.7763, 0.0243, 0.7842], ["Ga", 0.4263, 0.7892, 0.4051], ["O", 0.6045, 0.1083, 0.0901], ["O", 0.4863, 0.7202, 0.2838], ["O", 0.5754, 0.158, 0.7091], ["O", 0.5737, 0.5712, 0.1218], ["Nb", 0.3897, 0.9617, 0.9929], ["O", 0.683, 0.3264, 0.4911], ["O", 0.4171, 0.9407, 0.3589], ["O", 0.3958, 0.01, 0.6467], ["O", 0.3975, 0.0007, 0.15], ["Ga", 0.2215, 0.2637, 0.293], ["O", 0.9829, 0.2979, 0.1465], ["O", 0.5456, 0.826, 0.7296], ["Ga", 0.1149, 0.0719, 0.4683], ["O", 0.1738, 0.1541, 0.5821], ["O", 0.6758, 0.681, 0.7827], ["Nb", 0.7238, 0.1337, 0.6907], ["O", 0.7176, 0.7185, 0.2033], ["O", 0.1218, 0.4208, 0.6577], ["O", 0.2279, 0.7214, 0.9692], ["O", 0.6593, 0.7523, 0.9971], ["O", 0.8911, 0.6348, 0.3713], ["O", 0.717, 0.2628, 0.9382], ["Ga", 0.5192, 0.0159, 0.2572], ["O", 0.4698, 0.3024, 0.9847], ["O", 0.9662, 0.2983, 0.9049], ["O", 0.023, 0.8486, 0.0032], ["O", 0.9445, 0.9111, 0.6338], ["O", 0.5562, 0.9353, 0.937], ["Nb", 0.1716, 0.7656, 0.4912], ["Nb", 0.2763, 0.0124, 0.2977], ["Nb", 0.6222, 0.7275, 0.6142], ["Nb", 0.8533, 0.3468, 0.5032], ["O", 0.0883, 0.4749, 0.0176], ["O", 0.342, 0.1599, 0.2854], ["Ga", 0.3675, 0.3648, 0.493], ["Nb", 0.3366, 0.2622, 0.902], ["O", 0.9322, 0.7634, 0.1802], ["Ga", 0.0219, 0.5466, 0.636], ["O", 0.3034, 0.5386, 0.0696], ["Ga", 0.6548, 0.961, 0.056], ["O", 0.1988, 0.3567, 0.1769], ["O", 0.7503, 0.8249, 0.6241], ["O", 0.2105, 0.9488, 0.4349], ["Ga", 0.6101, 0.4746, 0.4659], ["O", 0.2401, 0.8305, 0.6307], ["O", 0.8061, 0.2666, 0.7079], ["Ga", 0.8274, 0.3277, 0.8554], ["O", 0.3667, 0.4565, 0.6126], ["O", 0.1482, 0.6864, 0.1718], ["O", 0.6164, 0.5678, 0.5896], ["O", 0.4914, 0.3938, 0.4026], ["O", 0.8732, 0.3689, 0.3564], ["O", 0.4407, 0.2235, 0.5187], ["O", 0.3867, 0.1023, 0.9266], ["Nb", 0.7575, 0.7021, 0.3503], ["O", 0.1464, 0.1279, 0.3248], ["O", 0.06, 0.785, 0.3864], ["O", 0.9441, 0.6177, 0.7475], ["Nb", 0.1561, 0.8146, 0.0746], ["Nb", 0.3154, 0.5933, 0.9251], ["Ga", 0.6807, 0.4873, 0.1961], ["O", 0.6783, 0.5421, 0.3479], ["O", 0.4502, 0.7842, 0.0399], ["O", 0.9718, 0.0287, 0.4406], ["O", 0.8187, 0.4855, 0.1477], ["O", 0.8004, 0.935, 0.0567], ["O", 0.2909, 0.7161, 0.4113], ["Nb", 0.8211, 0.6249, 0.8398]]}, "run_times": ["r²SCAN and HSE06 on the channel's crystal in our DFT code (8 atoms): 8 s on 16 vCPUs (Intel Xeon).", "melt and quench of the insulator on the channel with PET-MAD, 10 runs (282 atoms): 918 to 2,003 s each on 16 vCPUs (AMD EPYC, Intel Xeon).", "r²SCAN relaxation of the stack in our DFT code, 10 runs (378 atoms): 233 to 570 s each on 16 vCPUs (AMD EPYC, Intel Xeon).", "melt, quench and vibrations of the glass with PET-MAD, on its energy's gradient, 6 runs (108 atoms): 2,719 to 3,807 s each on 4 vCPUs (AMD EPYC).", "r²SCAN relaxation of the glass in our DFT code, 6 runs (108 atoms): 128 to 1,104 s each on 16 vCPUs (AMD EPYC, Intel Xeon).", "levels of the glass in our DFT code, once with HSE06 and twice with dielectric-dependent PBE0, 6 runs (108 atoms): 348 to 615 s each on 16 vCPUs (AMD EPYC, Intel Xeon)."]}